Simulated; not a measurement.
{"fragment": "HCN", "formula": "CHN", "covered_by": "N*, 3 in the cell, or 2.0 a nm²", "face": "NbSi₂(10-12)", "about": "Part of a network of reactions for the thermal atomic layer deposition of NbSi2 on itself. The slab was cut from the crystal at rev-vdW-DF2's lattice (a = 4.810, c = 6.607 Å), and is 7.6 Å thick, with its lowest 52% of atoms held and Si outermost. In rev-vdW-DF2 it had the lowest surface energy, by only 1 to 3%, of 24 endings of 6 low-index faces that aren't polar, each in its smallest cell, at chemical potentials midway between those of the film's equilibria with its two neighbouring solids. In rev-vdW-DF2's tests of this slab with Cl, CO and an adatom, a finer k-mesh than the energies' moved an energy of adsorption by up to 0.006 eV (0.5%), a wider cell (where the site was the same) by 0.01 eV (1.0%), and more held layers by 0.03 eV (2.5%), where the percentages are of those energies' mean size.", "method": "Plane-wave PAW DFT in our DFT code. rev-vdW-DF2 made the structures and vibrations, from starts that learned potentials proposed, and r²SCAN+rVV10, optB88-vdW and RPBE are single points on those structures. optB88-vdW is close kin to rev-vdW-DF2, so their agreement shows little. RPBE has no dispersion, so it binds large fragments too weakly, to the slab and to each other. A star marks what is adsorbed. Energies are electronic, with no zero-point energy unless they say so. PET-MAD ran with D3 dispersion. The slab is Nb27Si60, with its lowest 45 atoms held, in a cell of 1.53 nm² by 22.5 Å, with a dipole correction. Its k-mesh is 2×2 shifted for structures and 3×3 shifted for energies, which are extrapolated from a Gaussian smearing of 0.2 eV. Each energy had a search for lower electronic states. rev-vdW-DF2's also tested for a magnet, and the other methods have spin only where it found one. In a bond or a structure the slab's atoms are marked (s) and the layer's (l), and z is from the slab's highest atom under the layer alone. Atoms count as bonded within 1.22 times the sum of their covalent radii plus 0.1 Å, and hollows of different stacking aren't told apart. Wavenumbers are with the slab held still, so by the reduced mass the stretch of a bond to one of its atoms is too low, by up to about half where that atom is much the lighter. The layer is held still too, so the stretch of a heavy atom's bond to one of its light atoms can be several times too low. The layer's copies are spectators, and whatever the equation names is added to them. Every structure has that same count, which stay whole on the slab but are arranged anew, and its energy is taken against the layer alone, as its own search arranged it, which needn't be the lowest way. What is added can squeeze the spectators into the rest of a small cell, which can cost more than on a wide face at this coverage. Only a metal atom that is added, bare or in a complex, may bond to spectators, and not if one of its ligands is their like. Any other bond to one counts as another species, and so as another step. Whether such a layer would form, or last at a process's temperature, isn't tested here.", "the_layer_alone_in_rev-vdW-DF2": {"copies_by_their_bonds": {"N to 2 Nb and 1 Si": 2, "N to 1 Nb and 2 Si": 1}, "it_rebuilds_the_face": "It moves atoms of the slab by up to about 1.1 Å."}, "known_errors": ["Against 9 binding energies of H, O and small molecules on Ru, Rh and Ir, derived from measurements, the mean absolute error was 0.33 eV (29% of the mean size) in rev-vdW-DF2, 0.49 (43%) in r²SCAN+rVV10, 0.33 (29%) in optB88-vdW and 0.29 (25%) in RPBE. In rev-vdW-DF2, all of them were too strong. RPBE's error is mostly that of NH₃ and two alkanes, which it binds too weakly or not at all. In rev-vdW-DF2, 7 differences between them of over 0.2 eV (0.61 on average) were 25% off, and 100% had the right sign. So rev-vdW-DF2 missed our pass mark (0.2 eV and 25%, with differences under 50% off and 85% right in sign). Trends between faces are barely tested. No measured case had a halogen, a precursor or a large ligand, or was on Mo or a compound.", "That check is of clean faces. Among spectators only two values were checked, water's binding among O on Ru and CO's barrier to burning among O on Rh (with 0.44 of a layer, against the measured 0.5), and the mean absolute error was 0.18 eV (20% of the mean size) in rev-vdW-DF2, 0.33 (37%) in r²SCAN+rVV10, 0.18 (21%) in optB88-vdW and 0.27 (30%) in RPBE. These are too few for a pass.", "A lower arrangement may exist. A fragment that is no step's reactant has seldom had such a start.", "Of 161 random states and tops on covered faces, a search twice as long from another seed found one lower by over 0.1 eV for 29 (18%), by 1.12 eV at most, and only a higher one for 25. It found one for 1 of the 2 that had none.", "In 14 random cases with no spin in the narrower cells, VASP's r²SCAN+rVV10 gave the saddles' heights over their two ends within 0.008 eV of this program's on average (1.0% of their mean size), and 0.04 eV at worst."], "search": "The learned potential PET-MAD relaxed 118 starts, and then 64 changes to the lowest. One more had DFT's state on the clean face, held while the spectators settled. Some were set aside, as it bonded to a spectator (1 start). Another learned potential relaxed the lowest again. DFT relaxed 5 of the proposed structures.", "reaction": "HCN(g) → HCN*", "its_energy_eV": {"covered": {"rev-vdW-DF2": -2.11, "r²SCAN+rVV10": -2.14, "optB88-vdW": -2.08, "RPBE": -1.2, "range": "0.94 eV, 50% of their mean size (0.06 eV without RPBE)", "signs": "agree"}, "clean": {"rev-vdW-DF2": -2.18, "r²SCAN+rVV10": -2.31, "optB88-vdW": -2.12, "RPBE": -1.36}}, "rise_from_the_clean_face_eV": {"rev-vdW-DF2": 0.07, "r²SCAN+rVV10": 0.17, "optB88-vdW": 0.04, "RPBE": 0.16, "range": "0.13 eV, 118% of their mean size (0.13 eV without RPBE)", "signs": "agree"}, "in_rev-vdW-DF2": {"bonded": "C to 1 Nb and 1 Si; N to 1 Nb and 2 Si", "bonded_on_the_clean_face": "C to 1 Nb and 1 Si; N to 1 Nb and 2 Si", "bonds_to_the_slab_Å": {"C1–Si(s)": [1.87], "C1–Nb(s)": [2.36], "N3–Si(s)": [1.81, 1.91], "N3–Nb(s)": [2.27]}, "own_bonds_Å": {"C1–H2": 1.1, "C1–N3": 1.41}, "bader_charge_e": -2.2, "bader_charges_e": {"C1": -0.49, "H2": 0.05, "N3": -1.75}, "work_function_eV": {"the_layer_alone": 4.89, "with_it": 4.76}, "wavenumbers_cm-1": "314 410 447 507 626 715 1092 1230 2997", "to_the_nearest_spectators_Å": ["C1–N(l) 4.37", "H2–N(l) 5.00", "C1–N(l) 5.09"], "structure_Å": "C1 0.00 0.00 0.27; H2 0.55 0.58 1.02; N3 -1.24 0.54 -0.11; Nb(s) 0.08 0.85 -1.93; Si(s) 0.87 -1.41 -0.59; Si(s) -2.57 -0.33 -0.99; Si(s) -1.42 2.43 -0.30; N(l) -1.88 -3.87 -0.51; N(l) 4.55 3.16 -0.53; N(l) 1.19 -4.94 -0.04"}, "notes_on_the_results": {"doubts": ["HCN*, with the layer, moves an atom of the slab by about 1.06 Å, so it doesn't simply lie on the face as that was cut."]}, "run_times": ["a search for a fragment's layers with the learned potential PET-MAD (111 atoms): 4,624 s on 16 vCPUs (AMD EPYC).", "anneals by molecular dynamics, and relaxations with a learned potential, and not DFT (90 atoms): 107 s on one shared H100.", "relaxations with a learned potential, and not DFT, 2 runs (90 to 93 atoms): 1 to 2 s each on one shared H100.", "rev-vdW-DF2 relaxation of a slab in our DFT code, 10 runs (90 to 93 atoms): 69 to 353 s each on 16 vCPUs (AMD EPYC, Intel Xeon).", "rev-vdW-DF2 single point on a slab in our DFT code, with a search for lower electronic states, 3 runs (90 to 93 atoms): 47 to 283 s each on 16 vCPUs (AMD EPYC, Intel Xeon).", "a search for a fragment's poses with the learned potential PET-MAD (90 atoms): 208 s on 16 vCPUs (Intel Xeon).", "a search for a fragment's poses among spectators with the learned potential PET-MAD (93 atoms): 455 s on 16 vCPUs (AMD EPYC).", "a search for spectators' places around a held fragment with the learned potential PET-MAD (93 atoms): 249 s on 16 vCPUs (Intel Xeon).", "r²SCAN+rVV10 single point on a slab in our DFT code, with a search for lower electronic states, 2 runs (90 to 93 atoms): 171 to 176 s each on 16 vCPUs (AMD EPYC).", "optB88-vdW single point on a slab in our DFT code, with a search for lower electronic states, 2 runs (90 to 93 atoms): 55 to 59 s each on 16 vCPUs (AMD EPYC).", "RPBE single point on a slab in our DFT code, with a search for lower electronic states, 2 runs (90 to 93 atoms): 43 to 49 s each on 16 vCPUs (AMD EPYC).", "rev-vdW-DF2 force constants of an adsorbate by finite differences in our DFT code (93 atoms): 444 s on 16 vCPUs (Intel Xeon)."]}